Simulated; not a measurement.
{"material": "amorphous Bi₄₄Ba₄₀Pb₁₆ oxide", "family": "optical oxide films and glasses", "design": {"base": "Bi", "second": "Ba", "second_percent": 40, "third": "Pb", "third_percent": 16, "fourth": null, "fourth_percent": 0}, "nominal_atomic_percent": {"Ba": 18.02, "Bi": 19.82, "O": 54.95, "Pb": 7.21}, "method": "One cell of this glass, which learned potentials quenched from the melt and DFT then relaxed. One cell's values scatter about the glass's. Springs kept the hot anions from pairing. So fast a quench leaves more disorder than a real glass has, and the composition may really crystallise or unmix. VASP then calculated the cells in r²SCAN+rVV10 at one k-point, without spin. A cell counts as relaxed if no force is over 0.15 eV/Å. A learned potential proposes how the ions follow a strain or a field, and directions in which it slides are pinned. That can leave one cell's modulus a fifth too high. The moduli are Voigt's averages, an upper bound. Neighbours are counted within 1.32 times the cation's usual distance to its three nearest anions, and their means are over the cations. The mean bond length averages each kind of bond's median. The formation energy is from the elements' crystals and molecules, whose runs had their own cutoff and k-meshes, with no correction. The electrons' responses are plain r²SCAN's. ε∞ and the Born charges are from our DFT code, by perturbation theory on a 3×3×3 mesh, and the ions' part of κ from its r²SCAN+rVV10 forces at one k-point. For the charges and the ions' part, our DFT code first relaxed each cell's atoms and volume again, in r²SCAN+rVV10. ε∞, the other values and any relaxed structure shown are of the cells as VASP had relaxed them. The spectrum is VASP's, of independent electrons on a 2×2×2 mesh, with the empty bands raised by HSE06's shift. Tauc's line is fitted where α is 30,000 to 200,000 per cm, and no gap is given where it ends well below the cells' lowest transitions. The index is at 633 nm, from our DFT code's ε∞, with that spectrum's dispersion.", "check_against_measurements": {"summary": "Against measurements on dense films and bulk glasses of oxides and oxynitrides, this method's mean error, and its root-mean-square error in a change, were: density 1% low and 5% (45 cases); Young's modulus 18% low and 21% (29 cases); index 1% high and 3% (34 cases); dielectric constant κ 3% low and 37% (76 cases); Tauc gap 13% low and 23% (31 cases, and 1 with no value). Over amorphous materials of all sorts, they were 1% high and 2% for 50 bond lengths, and 1% high and 13% for 53 coordination numbers. No formation energy or thermal conductivity was compared. Those cases had ε∞, the Born charges and the forces from VASP, so the index and κ with our DFT code's haven't been compared with measurements.", "properties": {"density": {"bar": "met", "least_change_taken_as_resolved": "12%"}, "Young's modulus": {"bar": "missed, with an error in a change of 21% (23% among films), against a bar of 11% and 64% for predicting no change", "least_change_taken_as_resolved": "26%"}, "refractive index": {"bar": "missed, with an error in a change of 4.1% among films, against a bar of 3.5% and 19% for predicting no change", "least_change_taken_as_resolved": "7%"}, "dielectric constant κ": {"bar": "missed, with an error in a change of 37% (45% among films), against a bar of 15% and 90% for predicting no change", "least_change_taken_as_resolved": "57%"}, "Tauc gap": {"bar": "missed, with an error in a change of 23%, against a bar of 9% and 39% for predicting no change", "least_change_taken_as_resolved": "26%"}, "mean bond length": {"bar": "missed, with an error in a change of 2.7% among films, against a bar of 2% and 22% for predicting no change", "least_change_taken_as_resolved": "4%"}, "mean coordination number": {"bar": "missed, with an error in a change of 13% (15% among films), against a bar of 10% and 69% for predicting no change", "least_change_taken_as_resolved": "17%"}}}, "atoms_in_the_cell": {"Ba": 18, "Bi": 20, "O": 55, "Pb": 7}, "density_g_per_cm3": 6.754, "youngs_modulus_gpa": null, "mean_coordination": 4.756, "mean_bond_length_angstrom": 2.455, "formation_energy_ev_per_atom": -1.869, "static_dielectric_constant": 18.261, "refractive_index": 2.128, "tauc_gap_ev": 3.043, "bulk_modulus_gpa": null, "shear_modulus_gpa": null, "electronic_dielectric_constant": 4.204, "hse06_gap_between_levels_at_gamma_ev": 2.945, "failures": [], "structure_from_the_learned_potential": {"cubic_cell_side_angstrom": 13.315, "positions_angstrom": {"Ba": [[9.517, 7.952, 8.876], [2.301, 13.24, 4.401], [10.524, 1.916, 12.139], [7.16, 0.176, 12.524], [12.683, 10.836, 10.384], [13.097, 6.697, 8.07], [3.446, 5.366, 8.33], [4.519, 9.578, 3.142], [1.725, 0.141, 12.157], [3.612, 3.221, 1.08], [13.082, 11.456, 2.433], [11.062, 5.31, 1.413], [4.773, 2.18, 10.534], [10.677, 4.649, 5.874], [1.448, 7.208, 2.535], [8.46, 10.258, 2.509], [0.142, 6.889, 11.874], [12.653, 1.992, 8.579]], "Bi": [[4.887, 2.236, 5.014], [1.59, 3.395, 5.916], [7.869, 7.246, 13.248], [8.91, 12.379, 9.641], [2.019, 9.873, 13.294], [7.749, 3.51, 1.228], [0.095, 2.556, 2.349], [10.228, 1.816, 2.9], [5.451, 10.112, 12.766], [9.076, 10.213, 11.91], [2.436, 0.008, 7.885], [11.446, 8.177, 4.978], [6.896, 4.843, 7.161], [5.596, 12.206, 5.566], [12.53, 11.464, 6.719], [1.762, 8.852, 5.927], [8.471, 6.63, 3.754], [8.217, 2.21, 9.034], [0.71, 3.447, 11.808], [3.937, 6.254, 12.389]], "O": [[1.294, 1.414, 6.724], [8.111, 5.662, 8.701], [4.118, 0.769, 6.366], [10.768, 6.442, 3.909], [0.451, 0.606, 2.597], [11.452, 6.777, 10.077], [13.166, 9.569, 7.202], [3.232, 7.71, 4.554], [1.778, 9.846, 2.048], [11.716, 2.818, 3.99], [8.556, 8.11, 11.458], [1.091, 4.307, 7.68], [12.285, 4.437, 12.307], [1.254, 2.453, 0.28], [7.17, 9.205, 0.464], [0.305, 12.47, 8.295], [7.795, 2.985, 10.922], [0.658, 8.79, 10.252], [10.984, 10.135, 2.222], [4.352, 4.224, 12.033], [2.606, 1.008, 9.672], [4.579, 1.088, 13.088], [6.721, 10.661, 4.42], [3.863, 11.272, 4.978], [7.196, 0.522, 9.752], [3.594, 3.711, 6.254], [13.032, 1.763, 11.134], [4.214, 8.903, 0.585], [10.044, 1.322, 9.415], [3.359, 2.316, 3.616], [5.52, 0.28, 4.02], [5.7, 4.155, 9.064], [2.248, 7.704, 7.668], [12.717, 7.302, 1.072], [8.617, 1.708, 0.753], [11.541, 2.281, 1.309], [11.442, 4.232, 8.307], [0.358, 11.626, 5.048], [8.938, 8.541, 4.529], [8.899, 4.742, 0.109], [7.515, 11.153, 10.863], [5.453, 6.314, 6.803], [9.125, 3.612, 2.866], [0.463, 11.335, 12.875], [3.387, 11.474, 12.999], [2.45, 5.785, 0.426], [2.7, 6.644, 10.695], [8.304, 5.668, 5.592], [9.6, 12.766, 11.568], [10.168, 10.243, 10.112], [6.044, 11.668, 0.813], [0.299, 7.51, 5.077], [9.529, 7.647, 1.113], [6.333, 7.7, 4.146], [10.976, 7.203, 6.735]], "Pb": [[10.584, 4.841, 10.193], [11.35, 8.903, 0.517], [4.276, 12.886, 1.347], [4.773, 6.162, 4.664], [2.68, 8.722, 9.646], [6.97, 5.073, 10.627], [7.129, 8.964, 5.783]]}}, "structure_relaxed_by_dft": {"cubic_cell_side_angstrom": 13.022, "positions_angstrom": {"Ba": [[9.211, 7.71, 8.598], [1.963, 0.171, 4.466], [10.169, 1.872, 11.883], [6.975, 0.211, 12.319], [12.149, 10.798, 10.436], [12.865, 6.722, 7.869], [3.738, 5.595, 8.35], [4.401, 9.458, 2.989], [1.55, 0.06, 12.333], [3.692, 3.436, 0.948], [12.761, 11.147, 2.471], [10.854, 5.084, 1.176], [4.526, 2.079, 10.365], [10.579, 4.46, 5.472], [1.412, 6.804, 2.541], [8.198, 10.246, 2.378], [0.248, 6.64, 11.475], [11.968, 1.538, 8.331]], "Bi": [[4.597, 2.475, 4.82], [1.405, 3.614, 6.372], [7.566, 7.009, 12.977], [8.433, 11.972, 9.334], [1.827, 9.466, 0.098], [7.634, 3.124, 1.722], [0.403, 2.539, 2.132], [10.385, 1.488, 2.838], [5.186, 10.019, 12.469], [8.73, 9.932, 11.687], [2.277, 12.972, 7.913], [11.278, 8.033, 4.768], [6.931, 4.672, 6.851], [5.407, 12.18, 5.371], [12.014, 11.153, 6.725], [1.807, 8.722, 5.669], [8.386, 6.569, 3.46], [7.733, 2.095, 8.784], [0.655, 3.185, 11.145], [4.093, 6.511, 12.16]], "O": [[1.208, 1.515, 6.905], [8.255, 5.282, 8.365], [3.959, 0.946, 6.129], [10.663, 6.312, 3.611], [0.755, 0.528, 2.088], [11.136, 6.517, 9.737], [12.807, 9.28, 6.822], [3.277, 7.554, 4.44], [1.674, 9.418, 2.197], [11.949, 2.48, 3.904], [8.175, 7.853, 11.146], [1.48, 4.452, 8.239], [12.019, 4.24, 11.832], [1.434, 2.595, 0.013], [6.917, 8.994, 0.45], [0.247, 12.072, 8.234], [7.624, 2.672, 10.82], [0.451, 8.742, 9.978], [10.684, 9.914, 2.051], [4.675, 4.361, 11.65], [2.414, 0.772, 9.783], [4.633, 1.216, 13.007], [6.553, 10.551, 4.338], [3.651, 11.23, 4.803], [6.661, 0.428, 9.508], [3.467, 3.928, 6.142], [12.568, 1.436, 10.865], [4.022, 8.513, 0.495], [9.551, 0.982, 8.991], [3.01, 2.481, 3.437], [5.441, 0.502, 3.721], [5.772, 3.857, 8.857], [2.346, 7.777, 7.495], [12.54, 7.085, 0.91], [8.58, 1.38, 1.08], [11.467, 2.236, 1.185], [11.499, 3.974, 7.798], [12.971, 11.714, 5.029], [8.866, 8.447, 4.33], [8.502, 4.374, 0.357], [7.063, 10.848, 10.756], [5.601, 6.306, 6.608], [9.254, 3.269, 3.116], [0.214, 10.934, 12.832], [3.188, 11.101, 12.933], [2.568, 5.804, 0.334], [2.838, 6.997, 10.499], [8.197, 5.478, 5.251], [9.302, 12.365, 11.239], [9.757, 9.987, 9.807], [5.861, 11.42, 0.952], [0.401, 7.209, 5.005], [9.347, 7.374, 0.98], [6.291, 7.64, 3.9], [10.712, 7.034, 6.477]], "Pb": [[10.372, 4.546, 9.6], [11.138, 8.684, 0.363], [4.236, 12.822, 1.663], [4.818, 6.036, 4.511], [2.483, 8.991, 9.407], [6.829, 4.762, 10.625], [7.04, 8.812, 5.623]]}}, "notes_on_the_results": {"why_null": "Values of youngs_modulus_gpa, bulk_modulus_gpa and shear_modulus_gpa that aren't known to be sound are left out."}, "run_times": ["r²SCAN response to a field in our DFT code, 8 runs (100 to 102 atoms): 50 to 63 s each on one H100.", "r²SCAN+rVV10 relaxation in our DFT code, 4 runs (100 to 102 atoms): 76 to 334 s each on 8 vCPUs (AMD EPYC, Intel Xeon).", "r²SCAN+rVV10 force constants in our DFT code, along moves proposed by the learned potential PET-MAD-S 1.6, 4 runs (100 to 102 atoms): 207 to 830 s each on 8 vCPUs (AMD EPYC, Intel Xeon)."]}